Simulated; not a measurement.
{"formula": "Hf4Cr2In5", "space_group": "P2/m", "property": "plasma frequency and Fermi velocity", "method": {"name": "r²SCAN", "program": "The DFT code and BoltzTraP2 26.3.1", "known_error": "In our tests on 28 metals, its plasma frequencies missed the measured ones by 13% in the median and were mostly too high, most of all in the magnets Fe and FeSn, at 1.7 and 2.6 times the measured."}, "notes": ["BoltzTraP2 interpolated the bands from 656 irreducible k-points. The sums over the Fermi surface are at 300 K, without spin–orbit coupling. The plasma frequency is Drude's, unscreened. All electrons are taken to have one mean free path λ, which isn't calculated. Correlations that make electrons heavier are left out.", "These are the figures of the magnetic order that is given, and can change much with that order.", "The remaining notes are on the crystal's structure and ground state.", "r²SCAN puts the magnetic metals Cr, Fe and Co too low in energy beside many of their compounds, so one that has been made can seem unstable, most of all where that element is among its competing phases.", "r²SCAN can give a metal moments that are too large, or that the real one lacks, and can choose the wrong order."], "values": {"plasma_frequency_eV": 2.83, "rms_fermi_velocity_1e5_m_per_s": 4.27, "resistivity_times_mean_free_path_1e-16_ohm_m2": 29.2, "lowest_plasma_frequency_eV": 1.77, "highest_plasma_frequency_eV": 4.09, "resistivity_times_mean_free_path_along_best_axis_1e-16_ohm_m2": 15.2, "resistivity_times_mean_free_path_along_worst_axis_1e-16_ohm_m2": 59.5, "spin_polarisation_of_current_percent": -13}, "structure": {"cell": {"a": 7.624, "b": 3.202, "c": 9.419, "beta": 94.31}, "sites": [["Hf", "2m", 0.2788, 0, 0.5633], ["Hf", "2m", 0.3142, 0, 0.1388], ["Cr", "2n", 0.425, 0.5, 0.3634], ["In", "1b", 0, 0.5, 0], ["In", "2n", 0.0477, 0.5, 0.3264], ["In", "2n", 0.3425, 0.5, 0.8562]], "relaxed_in": "r²SCAN", "starting_structure": "a calculated one from the Alexandria database"}, "ground_state": {"method": "r²SCAN", "program": "dft", "energy_above_hull_meV_per_atom": 88, "magnetic_order": "ferromagnetic"}, "notes_on_the_results": {"notes": ["The plasma frequency is 4.09 eV along b, 2.02 along [101] and 1.77 at 12° from [10−1], with a root mean square of 2.83.", "The resistivity times λ is 15.2 × 10⁻¹⁶ Ω m² along b, 49.4 at 12° from [101] and 59.5 along [10−1], with a harmonic mean of 29.2.", "The mean plasma frequency is 1.86 eV for the majority spin and 2.13 eV for the minority spin, which add in squares. In these sums the two spins have 0.17 and 0.18 states per eV and atom, with root-mean-square velocities of 4.06 and 4.46 × 10⁵ m/s. With one relaxation time, the current's spin polarisation is 13%, in favour of the minority spin."]}, "run_times": {"this_property": ["r²SCAN single point with band energies, 5 runs (11 atoms, 400 k-points, spin-polarised): from 43 s (bands at 95 k-points) to 76 s (bands at 253 k-points) on 16 vCPUs, summing to 4.8 min.", "BoltzTraP2, band interpolation and Boltzmann transport, 3 runs (11 atoms, 14 bands): from 5 s (95 irreducible k-points) to 6 s (656 irreducible k-points) on 4 vCPUs (Intel Xeon), summing to 17 s.", "Together these used 78 vCPU-minutes."]}}